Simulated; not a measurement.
{"formula": "CrFeRuSi", "space_group": "F-43m", "property": "Bader charges", "method": {"name": "r²SCAN, with Bader's analysis of the density", "program": "our DFT code", "known_error": "In our tests on over 100 crystals, our DFT code's and VASP's mean charges of an element differed by 0.01 e in the median, and by about 0.3 e at most, in perchlorates, where our DFT code's match a calculation with all the electrons."}, "notes": ["A Bader charge is not an oxidation state: in a salt it's usually smaller, and in an alloy it also counts how the atoms share the space.", "Our own script averages the atoms' charges, and gives any maximum of the density on a bond between two like atoms of a non-metal or metalloid to those atoms.", "The remaining notes are on the crystal's structure and ground state.", "r²SCAN puts the magnetic metals Cr, Fe and Co too low in energy beside many of their compounds, so one that has been made can seem unstable, most of all where that element is among its competing phases.", "In an intermetallic compound, boride, carbide or silicide of a transition metal, the gap in r²SCAN can be too wide as well as too narrow.", "r²SCAN can choose the wrong magnetic order, or give one to a crystal that really has none."], "values": {"mean_charges_e": {"Cr": 0.88, "Fe": -0.17, "Ru": -0.99, "Si": 0.28}, "mean_basin_volumes_Å3": {"Cr": 9.0, "Fe": 11.2, "Ru": 15.9, "Si": 11.2}}, "structure": {"cell": {"a": 5.739}, "sites": [["Cr", "4a", 0, 0, 0], ["Fe", "4c", 0.25, 0.25, 0.25], ["Ru", "4d", 0.75, 0.75, 0.75], ["Si", "4b", 0.5, 0.5, 0.5]], "relaxed_in": "r²SCAN", "starting_structure": "a calculated one from the Open Quantum Materials Database"}, "ground_state": {"method": "r²SCAN", "program": "our DFT code", "energy_above_hull_meV_per_atom": 99, "magnetic_order": "antiferromagnetic"}, "run_times": {"this_property": ["Our DFT code, r²SCAN single point with Bader charges (8 atoms, 500 k-points, spin-polarised): 45 s on 4 vCPUs (AMD EPYC)."]}}